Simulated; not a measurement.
{"formula": "MgIn2Sn", "space_group": "P4mm", "property": "orbital make-up of the electronic states", "method": {"name": "r²SCAN, with Löwdin's projections of the states", "program": "our DFT code", "known_error": "In our tests on 61 crystals, our DFT code and VASP agreed within 0.05 eV on a centre and 1 point on a share nine times in ten, but another choice of orbitals often changes a share by 10 to 60% of itself, and typically moves a centre by 0.1 eV, or by 0.3 for an early metal's d and 0.7 for a metal's p."}, "notes": ["Our DFT code projects the states on free atoms' orbitals, made orthogonal by Löwdin's method, and our own script averages over energy, so counts and shares are approximate.", "A shell's centre is the mean energy of the middle 80% of its filled states, over all its element's atoms, and its marks are the means around their 10% and 90% points. Its count includes its share of the bonds, so a formally empty shell has one too.", "Energies are from the Fermi level, and states are counted down to −17 eV. A shell may have gaps between its marks, so its centre is a mean and needn't be a level. Weight in a distant band can pull a mark far out, and the centre too.", "Densities of states are of both spins, and are converged to about 5%, except beside narrow peaks and in dips. Those at the Fermi level are averaged over about 0.1 eV, so beside a steep edge they take in its tail.", "The rest of the states lies in shells that aren't named, such as most elements' outer s, or in no orbital, as between the atoms. Most metals' empty p shells aren't projected on, so their neighbours' counts and shares take in part of that weight.", "These states are calculated without spin–orbit coupling, which would split In 5p and Sn 5p.", "The remaining notes are on the crystal's structure and ground state.", "r²SCAN puts grey tin, the reference for Sn, about 0.1 eV per atom too far below white tin, the metal (against the real difference in Mehl et al., arXiv:2010.07168). So a metal's formation energy can be about 0.1 eV too high for each Sn atom, as our fit to measured intermetallics also finds, with a wide scatter. That changes its energy above the hull only where elemental Sn is a competing phase."], "structure": {"cell": {"a": 3.281, "c": 9.302}, "sites": [["Mg", "1a", 0, 0, 0], ["In", "1a", 0, 0, 0.5047], ["In", "1b", 0.5, 0.5, 0.7701], ["Sn", "1b", 0.5, 0.5, 0.2285]], "relaxed_in": "r²SCAN", "starting_structure": "a calculated one from the Alexandria database"}, "values": {"filled_shells": {"In 5s": {"electrons_per_atom": 1.4, "centre_eV": -4.59, "lower_mark_eV": -8.2, "upper_mark_eV": -1.0}, "In 5p": {"electrons_per_atom": 1.9, "centre_eV": -3.46, "lower_mark_eV": -7.8, "upper_mark_eV": -0.6}, "Sn 5s": {"electrons_per_atom": 1.7, "centre_eV": -6.84, "lower_mark_eV": -9.8, "upper_mark_eV": -1.9}, "Sn 5p": {"electrons_per_atom": 2.8, "centre_eV": -3.01, "lower_mark_eV": -7.3, "upper_mark_eV": -0.6}}, "states_at_the_fermi_level_per_eV_per_atom": 0.42, "mean_states_per_eV_per_atom_in_ranges_from_the_fermi_level": {"−1.5 to 0 eV": 0.42, "−0.3 to 0 eV": 0.44, "0 to 0.3 eV": 0.41, "0 to 1.5 eV": 0.44}, "shares_at_the_fermi_level_percent": {"In 5p": 38, "Sn 5p": 30, "In 5s": 15, "Sn 5s": 6, "the rest": 11}, "states_at_the_fermi_level_per_eV_per_atom_of_its_element": {"In 5s": 0.13, "In 5p": 0.32, "Sn 5s": 0.094, "Sn 5p": 0.51}}, "ground_state": {"method": "r²SCAN", "program": "our DFT code", "energy_above_hull_meV_per_atom": 90, "magnetic_order": "none"}, "notes_on_the_results": {"notes": ["Within 1.5 eV of the Fermi level the density of states, per eV and atom and averaged over about 0.1 eV, is highest (0.51) at +1.40 eV. Within 1.5 eV of the Fermi level it is lowest (0.36) at −0.45 eV."]}, "run_times": {"this_property": ["Our DFT code, r²SCAN single point with density of states (4 atoms, 484 k-points, 2,800-point k-mesh for the density of states): 34 s on 4 vCPUs (AMD EPYC)."]}}